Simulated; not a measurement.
{"formula": "La8Co3Ir2", "space_group": "C2/m", "property": "plasma frequency and Fermi velocity", "method": {"name": "r²SCAN", "program": "The DFT code and BoltzTraP2 26.3.1", "known_error": "In our tests on 28 metals, its plasma frequencies missed the measured ones by 13% in the median and were mostly too high, most of all in the magnets Fe and FeSn, at 1.7 and 2.6 times the measured."}, "notes": ["BoltzTraP2 interpolated the bands from 1132 irreducible k-points. The sums over the Fermi surface are at 300 K, without spin–orbit coupling. The plasma frequency is Drude's, unscreened. All electrons are taken to have one mean free path λ, which isn't calculated. Correlations that make electrons heavier are left out.", "The remaining notes are on the crystal's structure and ground state.", "r²SCAN puts the magnetic metals Cr, Fe and Co too low in energy beside many of their compounds, so one that has been made can seem unstable, most of all where that element is among its competing phases."], "values": {"plasma_frequency_eV": 2.41, "rms_fermi_velocity_1e5_m_per_s": 3.19, "resistivity_times_mean_free_path_1e-16_ohm_m2": 29.0, "lowest_plasma_frequency_eV": 2.32, "highest_plasma_frequency_eV": 2.46, "resistivity_times_mean_free_path_along_best_axis_1e-16_ohm_m2": 28.3, "resistivity_times_mean_free_path_along_worst_axis_1e-16_ohm_m2": 30.4}, "structure": {"cell": {"a": 13.07, "b": 8.446, "c": 6.908, "beta": 90.9}, "sites": [["La", "4i", 0.1073, 0, 0.6776], ["La", "4i", 0.3912, 0, 0.3417], ["La", "8j", 0.1307, 0.2446, 0.167], ["Co", "2a", 0, 0, 0], ["Co", "4h", 0, 0.2665, 0.5], ["Ir", "4i", 0.2546, 0, 0.0067]], "relaxed_in": "r²SCAN", "starting_structure": "a calculated one from the Alexandria database"}, "ground_state": {"method": "r²SCAN", "program": "dft", "energy_above_hull_meV_per_atom": 131, "magnetic_order": "none"}, "notes_on_the_results": {"notes": ["The plasma frequency is 2.46 eV along c, 2.45 along b and 2.32 along a, with a root mean square of 2.41. On their own k-mesh, these sums have 0.64 states per eV and atom at the Fermi level.", "The resistivity times λ is 28.3 × 10⁻¹⁶ Ω m² along b, 28.4 at 7° from the normal to the ab plane and 30.4 at 7° from a, with a harmonic mean of 29.0."]}, "run_times": {"this_property": ["r²SCAN single point with band energies, 8 runs (13 atoms, 120 k-points): from 16 s (bands at 60 k-points) to 1.7 min (bands at 320 k-points) on 16 vCPUs, summing to 7.1 min.", "BoltzTraP2, band interpolation and Boltzmann transport, 4 runs (13 atoms, 8 bands): from 2 s (60 irreducible k-points) to 5 s (1,132 irreducible k-points) on 4 vCPUs (AMD EPYC), summing to 13 s.", "Together these used 1.9 vCPU-hours."]}}